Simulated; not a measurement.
{"formula": "Ba2IrNSe", "space_group": "P4/mmm", "property": "optical response and colour of a metal", "method": {"name": "r²SCAN+rVV10", "program": "dft", "known_error": "In our tests on 21 metals, its reflectance near 633 nm missed the measured one by 4 percentage points in the median, but by 19 to 28 in copper, TiN and AuAl₂, and in an earlier test by 38 in VN."}, "notes": ["The spectrum is that of independent particles, without local fields or spin–orbit coupling. The free electrons' damping isn't calculated, but taken as 0.1 eV. The transitions between bands are smeared by 0.1 eV, and their lifetimes, which would smooth peaks and dips, are left out.", "A reflectance is a flat surface's at normal incidence, and the colour is that of its mirror reflection in daylight. They and ε are means over polarisations. The film is free-standing and has that mean ε, and the sunlight is AM1.5G. The sphere is far smaller than the wavelength, and a value for a range is a mean over photon energy. The dip is the lowest clear local minimum from 390 to 750 nm, and its place is only rough.", "The lowest plasmon is taken as the first energy at which ε₁ rises through zero with an ε₂ under 2, or under 5 if that zero is sharp. The strongest peak of energy loss can lie far higher."], "caution": "Some of these results are doubtful; see the notes after them.", "values": {"unscreened_plasma_energy_of_free_electrons_eV": 3.86, "least_unscreened_plasma_energy_over_polarisations_eV": 0.38, "polarisation_of_plasmon_and_onset": "along c", "lowest_plasmon_eV": 2.59, "interband_onset_eV": 1.78, "width_of_clear_window_above_plasmon_eV": 0.0, "reflectance_percent": {"450 nm": 26, "550 nm": 40, "633 nm": 41, "650 nm": 42}, "permittivity_at_633_nm": {"ε1": 4.3, "ε2": 3.9}, "dip_in_reflectance": {"wavelength_nm": 400, "reflectance_percent": 21}, "interband_ε2": {"0.5 eV": 0.0, "0.75 eV": 0.0, "1 eV": 0.17, "1.25 eV": 1.3, "1.5 eV": 2.6, "2 eV": 3.7, "3 eV": 4.4, "5 eV": 6.6}, "colour_CIELAB": {"L*": 69, "a*": -2, "b*": 19, "C*": 19}, "sunlight_absorbed_by_an_opaque_piece_percent": 57, "daylight_through_a_10_nm_film_percent": 67, "width_of_hyperbolic_range_eV": 2.1, "absorption_of_a_small_sphere_in_water_um2_per_um3": {"400 to 700 nm": 23, "700 to 1350 nm": 2.5}, "mean_interband_ε2_from_800_to_2500_nm": 0.74}, "structure": {"cell": {"a": 5.748, "c": 3.763}, "sites": [["Ba", "2e", 0, 0.5, 0.5], ["Ir", "1a", 0, 0, 0], ["N", "1b", 0, 0, 0.5], ["Se", "1c", 0.5, 0.5, 0]], "relaxed_in": "r²SCAN+rVV10", "starting_structure": "a calculated one from the Alexandria database"}, "ground_state": {"method": "r²SCAN+rVV10", "program": "dft", "energy_above_hull_meV_per_atom": 88, "magnetic_order": "none"}, "notes_on_the_results": {"notes": ["The free electrons' plasma energy is 3.86 eV (0.4 across c and 6.7 along c). The plasmon is given for light polarised along c, where the crystal conducts best. With the transitions between bands, the lowest plasmon lies at 2.59 eV, where that polarisation's ε₁ rises through zero and ε₂, with the free electrons' part, is 1.9. By axis, the lowest plasmons are: none under 8 eV across c and 2.59 eV along c.", "Up to 8 eV, the mean ε₂ of the transitions between bands has a local peak of 8.7 at 3.8 eV. For light polarised along c, the ε₂ of the transitions between bands first reaches 1 at 1.78 eV. It is over 1 at the plasmon, so no clear window, in which it would stay under 1, opens there.", "At 633 nm, by axis, ε is 8.8 + 4.4i across c and −4.9 + 3.0i along c. Depending on the polarisation, it reflects 28% across c and 67% along c, a contrast of 39 points.", "Between 0.5 and 5 eV, a small sphere of it in water absorbs with its most prominent peak at 2.23 eV, where its cross-section for each volume is 49 μm² per μm³ and ε is −3.1 + 1.7i for the polarisation that absorbs most. The sphere's plasmon needs ε₁ near −3.5 and a small ε₂.", "From 0.3 eV, the lowest energy that is looked at, to 2.40 eV the crystal is hyperbolic: ε₁ is negative for one polarisation and positive for another, and in both larger in size than ε₂. The loss matters least at 1.15 eV, where ε is 11 + 1.2i across c and −27 + 3.0i along c. Its upper end is set by the negative ε₁, and just beyond it ε is −1.3 + 1.3i along c.", "Its free electrons move almost only along one direction. Such a metal often opens a gap by a Peierls distortion, which needs a larger cell or less symmetry than the relaxation allows."]}, "run_times": {"this_property": ["r²SCAN+rVV10 single point with independent-particle optics (5 atoms, 504 k-points, 252-point k-mesh for the optics, 80 bands, k·p interpolation between the k-points): 25 s on 4 vCPUs (AMD EPYC)."]}}